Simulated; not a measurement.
{"step": "acac* + H2O* → Hacac* + OH*", "abbreviations": {"Hacac": "acetylacetone (enol), C5H8O2", "acac": "acetylacetonate, C5H7O2"}, "face": "Mo(110)", "about": "Part of a network of reactions for the thermal atomic layer deposition of Mo on itself. The slab was cut from the crystal at rev-vdW-DF2's lattice (a = 3.149 Å), and is 6.7 Å thick, with its lowest 50% of atoms held. In rev-vdW-DF2's tests of this slab with Cl, CO and an adatom, a finer k-mesh than the energies' moved an energy of adsorption by up to 0.03 eV (1.5%), a wider cell (where the site was the same) by 0.02 eV (0.8%), and more held layers by 0.02 eV (0.9%), where the percentages are of those energies' mean size. ", "method": "Plane-wave PAW DFT in our DFT code. rev-vdW-DF2 made the structures and vibrations, from starts that learned potentials proposed, and r²SCAN+rVV10, optB88-vdW and RPBE are single points on those structures. optB88-vdW is close kin to rev-vdW-DF2, so their agreement shows little, and RPBE has no dispersion, so it binds large fragments too weakly. A star marks what is adsorbed. Each fragment is alone in its cell on a clean face, where a film that grows is crowded and rough. Energies are electronic, with no zero-point energy unless they say so. The slab is Mo64, with its lowest 32 atoms held, in a cell of 1.12 nm² by 25 Å, with a dipole correction. Its k-mesh is 2×2 shifted for structures and 3×3 for energies, which are extrapolated from a Gaussian smearing of 0.2 eV. Each energy had a search for lower electronic states. rev-vdW-DF2's also tested for a magnet, and the other methods have spin only where it found one. Wavenumbers are with the slab held still, so by the reduced mass the stretch of a bond to one of its atoms is too low, by up to about half where that atom is much the lighter. Reactants and products are each at their lowest found, and apart, from runs that aren't among those timed here. Atoms count as bonded within 1.22 times the sum of their covalent radii plus 0.1 Å, and hollows of different stacking aren't told apart.", "search": "The learned potential PET-MAD began 18 scans and 40 guesses with the bonds half made, and refined the lowest, which it also tried at 24 other places. Another learned potential climbed from 32 copies of the lowest tops. DFT tried 3 of the lowest paths, and a lower one may exist. Moves between sites and conformers are taken to be faster than the step. One calculator jumped between all these structures, which is the likely cause of any warning on its trajectory's energy.", "known_errors": ["Against 15 barriers of small molecules on Ru, Rh, Ir and NiAl, derived from measurements (three are those of functionals that match molecular beams, one of them RPBE), the mean absolute error was 0.41 eV (46% of the mean size) in rev-vdW-DF2, 0.50 (55%) in r²SCAN+rVV10, 0.35 (39%) in optB88-vdW and 0.16 (18%) in RPBE. On average rev-vdW-DF2 put the 7 from the gas 0.56 eV (77%) too low, the 5 splittings on the surface 0.29 eV (31%) too low and the 3 recombinations 0.28 eV (22%) too high. In rev-vdW-DF2, 29 differences between them of over 0.2 eV (0.87 on average) were 58% off, and 86% had the right sign. So rev-vdW-DF2 missed our pass mark (0.2 eV and 25%, with differences under 50% off and 85% right in sign). RPBE met it. Trends between faces are barely tested. No measured case had a halogen, a precursor or a large ligand, or was on Mo or a silicide.", "A random 162 steps were searched again on PET-MAD alone, about three times as hard and from another seed. In rev-vdW-DF2 its top was over 0.1 eV lower (about 14% of a typical barrier) in 24, and that much higher in 11. Only 10 of the lower ones were converged saddles that lead to the products, and those were at most 0.5 eV lower.", "As a test of the program alone, VASP made r²SCAN+rVV10 single points on the same structures for 1099 steps of smaller fragments without spin. Its barriers differed from our DFT code's by a mean 0.004 eV (0.6% of their mean size), and by at most 0.03."], "outcome": "The top is a saddle that was converged on DFT's forces, with a negative curvature along its mode. DFT relaxations from its two sides gave the structures before and after it. Those could stop at 0.05 eV/Å, so either may be a shelf and no true minimum.", "top_above_the_reactants_eV": {"rev-vdW-DF2": 0.17, "r²SCAN+rVV10": 0.16, "optB88-vdW": 0.2, "RPBE": 0.43, "range": "0.27 eV, 112% of their mean size (0.04 eV without RPBE)"}, "reaction_energy_eV": {"rev-vdW-DF2": -0.2, "r²SCAN+rVV10": -0.29, "optB88-vdW": -0.09, "RPBE": 0.09, "range": "0.38 eV, 227% of their mean size (0.20 eV without RPBE)", "signs": "differ, but only by RPBE's"}, "rates": {"about": "By transition-state theory, at kT/h over the highest in free energy of the top and the two sides, with no tunnelling, diffusion or count of equivalent paths. Where two fragments meet, a constant is per site, and is to be multiplied by both coverages. The adsorbate's atoms vibrate harmonically on a rigid slab, with imaginary modes and those under 50 cm⁻¹ raised to that, which understates the entropy of what is loosely bound.", "°C": [200, 300, 400], "forward": {"rev-vdW-DF2_zero_point_change_to_the_top_eV": -0.08, "rev-vdW-DF2_prefactor_over_the_top_at_300_°C_per_s": "1.5e+11", "log10_rate_constant_per_s": {"rev-vdW-DF2": [10.2, 10.3, 10.4], "r²SCAN+rVV10": [10.4, 10.5, 10.5], "optB88-vdW": [10.0, 10.1, 10.2], "RPBE": [7.6, 8.1, 8.5], "range": [2.8, 2.4, 2.0], "range_without_RPBE": [0.4, 0.4, 0.3]}}, "backward": {"rev-vdW-DF2_zero_point_change_to_the_top_eV": -0.06, "rev-vdW-DF2_prefactor_over_the_top_at_300_°C_per_s": "1.1e+13", "log10_rate_constant_per_s": {"rev-vdW-DF2": [9.7, 10.3, 10.8], "r²SCAN+rVV10": [8.9, 9.6, 10.2], "optB88-vdW": [10.6, 11.0, 11.4], "RPBE": [10.1, 10.7, 11.1], "range": [1.7, 1.4, 1.2], "range_without_RPBE": [1.7, 1.4, 1.2]}}}, "in_rev-vdW-DF2": {"apart": {"acac*": "C to 1 Mo (×2); O to 2 Mo (×2); C to 2 Mo", "H2O*": "O to 1 Mo", "Hacac*": "H to 1 Mo (×2); C to 2 Mo (×2); O to 1 Mo (×2); C to 1 Mo (×2)", "OH*": "O to 3 Mo"}, "along_the_path": {"before": {"eV_against_the_top_on_the_structures_mesh": -0.22, "parting_O15–H17_Å": 1.01, "forming_O14–H17_Å": 1.69, "bonded": "C to 1 Mo (×2); O to 2 Mo (×3); C to 2 Mo"}, "top": {"eV_against_the_top_on_the_structures_mesh": 0.0, "parting_O15–H17_Å": 1.35, "forming_O14–H17_Å": 1.13, "bonded": "C to 1 Mo (×2); O to 2 Mo (×3); C to 2 Mo"}, "after": {"eV_against_the_top_on_the_structures_mesh": -0.11, "parting_O15–H17_Å": 2.25, "forming_O14–H17_Å": 0.99, "bonded": "C to 1 Mo (×2); O to 2 Mo (×3); C to 2 Mo"}}, "at_the_top": {"bonds_to_the_slab_Å": {"C5–Mo(s)": [2.22], "O6–Mo(s)": [2.11, 2.19], "C7–Mo(s)": [2.44, 2.51], "C9–Mo(s)": [2.25], "O14–Mo(s)": [2.19, 2.24], "O15–Mo(s)": [2.25, 2.31]}, "own_bonds_Å": {"C1–C5": 1.51, "C5–O6": 1.41, "C5–C7": 1.47, "C7–C9": 1.48, "C9–C10": 1.51, "C9–O14": 1.47}, "bader_charge_e": -1.87, "bader_charges_e": {"C1": 0.04, "C5": 0.3, "O6": -1.08, "C7": -0.25, "C9": 0.17, "C10": 0.03, "O14": -1.14, "O15": -1.2}, "work_function_eV": {"clean": 4.84, "with_it": 3.88}, "d_band_centre_of_the_bonded_atoms_when_clean_eV": -0.21, "largest_move_of_a_slab_atom_Å": 0.16, "wavenumbers_cm-1": "679i 110 125 144 150 195 200 221 238 253 269 279 347 359 368 408 439 509 535 549 564 629 739 772 826 869 894 972 999 1016 1038 1102 1104 1160 1199 1342 1346 1350 1405 1418 1424 1427 1733 2888 2890 2950 2964 3015 3019 3035 3629", "structure_Å": "C1 0.00 0.00 3.19; H2 0.98 0.46 3.40; H3 0.17 -1.05 2.90; H4 -0.60 0.00 4.12; C5 -0.73 0.74 2.10; O6 -1.90 0.09 1.67; C7 -0.74 2.21 2.14; H8 0.08 2.60 2.75; C9 -1.86 3.18 2.06; C10 -2.03 4.13 3.22; H11 -1.08 4.65 3.42; H12 -2.79 4.90 2.98; H13 -2.34 3.59 4.14; O14 -3.14 2.56 1.70; O15 -5.50 2.43 1.84; H16 -6.14 2.18 2.53; H17 -4.19 2.55 2.13; Mo(s) 0.16 1.19 0.12; Mo(s) -1.72 -1.40 0.08; Mo(s) -2.77 1.11 0.04; Mo(s) -0.85 3.70 0.12; Mo(s) -3.60 3.78 -0.07; Mo(s) -6.34 3.70 0.11; Mo(s) -5.41 1.11 0.02"}}, "run_times": ["a search for a fragment's poses with the learned potential PET-MAD (78 atoms): 372 s on 16 vCPUs (AMD EPYC).", "a search for a step's saddles with the learned potential PET-MAD (81 atoms): 394 s on 16 vCPUs (AMD EPYC).", "rev-vdW-DF2 search for a saddle and its ends in our DFT code, with the learned potential PET-MAD choosing the steps, 2 runs (81 atoms): 536 to 909 s each on 16 vCPUs (AMD EPYC, Intel Xeon).", "rev-vdW-DF2 relaxation of a slab in our DFT code (64 atoms): 29 s on 16 vCPUs (AMD EPYC).", "rev-vdW-DF2 single point on a slab in our DFT code, with a search for lower electronic states, 3 runs (64 to 81 atoms): 20 to 300 s each on 16 vCPUs (AMD EPYC).", "r²SCAN+rVV10 single point on a slab in our DFT code, with a search for lower electronic states, 2 runs (64 to 81 atoms): 166 to 175 s each on 16 vCPUs (AMD EPYC).", "optB88-vdW single point on a slab in our DFT code, with a search for lower electronic states, 2 runs (64 to 81 atoms): 41 to 63 s each on 16 vCPUs (AMD EPYC).", "RPBE single point on a slab in our DFT code, with a search for lower electronic states, 2 runs (64 to 81 atoms): 45 to 51 s each on 16 vCPUs (AMD EPYC).", "searches for saddles and their ends with a learned potential, and not DFT (81 atoms): 24 s on one shared H100.", "rev-vdW-DF2 force constants of an adsorbate by finite differences in our DFT code, 3 runs (81 atoms): 438 to 998 s each on 16 vCPUs (AMD EPYC)."]}